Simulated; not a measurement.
{"formula": "KAmBr3", "space_group": "Cmcm", "property": "relaxed structure and formation energy", "method": {"name": "r²SCAN+rVV10", "program": "dft", "known_error": "On compounds of Pa to Cm in our tests, with or without rVV10, it missed over 50 measured formation enthalpies by 0.07 to 0.08 eV per atom and 147 volumes by 2.2% on average."}, "notes": ["DFT took every step of the relaxation. No distortion of lower symmetry was looked for, except any that an order of spins or orbitals brings, so the crystal may be unstable against one.", "The values with spin–orbit coupling rest on a further run, with no atom moved and the spins started along c. All the others leave it out. With Pa to Cm we haven't tested the coupling's effect on the formation energy against measurement, and it can differ much between functionals and between programs.", "The hull is built from a list of measured and predicted phases of these elements, in the same method. Most of those were relaxed by a learned potential and then loosely by DFT, which in a few left the potential's cell as it was.", "In our tests the cohesive energies of Th to Cm missed by up to 1 eV per atom.", "The density takes Am's mass number as 243.", "A label such as Br1 counts that element's sites, in the structure's order.", "Nearly all the compounds of Am from which the hull is built are copies of like elements' compounds, so a missing competing phase is likelier than usual.", "In our tests against measurement, r²SCAN bound trivalent americium too weakly, by about 0.8 eV for each Am atom, and tetravalent by 0.4. So it can make americium divalent where it really isn't.", "Americium has no stable isotope, so this crystal is radioactive.", "Its two gaps alone don't show whether spin–orbit coupling has inverted the bands.", "With spin–orbit coupling a gap in r²SCAN+rVV10 is usually too narrow, unless the bands are inverted, so it needn't be nearer the real one than the gap without.", "r²SCAN+rVV10 can choose the wrong magnetic order, or give one to a crystal that really has none."], "caution": "Some of these results are doubtful; see the notes after them.", "structure": {"cell": {"a": 4.336, "b": 14.121, "c": 10.991}, "sites": [["K", "4c", 0, 0.2505, 0.25], ["Am", "4a", 0, 0, 0], ["Br", "4c", 0, 0.9198, 0.25], ["Br", "8f", 0, 0.3595, 0.5624]], "relaxed_in": "r²SCAN+rVV10", "before_relaxation": {"source": "a guess, made by putting other elements into another crystal's structure, with its cell estimated from like compounds, by learned potentials and a fit to DFT's volumes", "space_group": "Cmcm", "cell": {"a": 4.358, "b": 14.381, "c": 10.942}, "sites": [["K", "4c", 0, 0.2486, 0.25], ["Am", "4a", 0, 0, 0], ["Br", "4c", 0, 0.9168, 0.25], ["Br", "8f", 0, 0.3647, 0.5656]]}}, "values": {"formation_energy_eV_per_atom": -2.026, "energy_above_hull_meV_per_atom": 35, "cohesive_energy_eV_per_atom": 3.62, "band_gap_eV": 0.83, "gap_is_direct": true, "least_direct_gap_eV": 0.83, "density_g_per_cm3": 5.15, "volume_Å3_per_atom": 33.65, "magnetic_order": "ferromagnetic", "kind_of_order_is_decided_in_this_method": false, "net_moment_μB_per_formula_unit": 7.0, "formation_energy_with_spin_orbit_eV_per_atom": -1.977, "band_gap_with_spin_orbit_eV": 0.18, "dimensions_of_bonding": 3, "is_polar": false, "nearest_neighbours_Å": {"Am–Br": 2.97, "K–Br": 3.23}, "neighbours": {"K": "8 Br (2 at 3.23, 4 at 3.37 and 2 at 3.76 Å)", "Am": "6 Br (2 at 2.97 and 4 at 3.02 Å) [AmBr₆ octahedron]", "Br1": "2 Am at 2.97 Å and 2 K at 3.23 Å", "Br2": "2 Am at 3.02 Å (92° apart) and 3 K (2 at 3.37 and 1 at 3.76 Å)"}, "lowest_mixture_of_other_formulas": [{"formula": "KAm2Br5", "space_group": "P2_1/c", "share_of_atoms": 0.8, "formation_energy_eV_per_atom": -2.081, "structure_is_by_analogy": true}, {"formula": "KBr", "space_group": "Fm-3m", "share_of_atoms": 0.2, "formation_energy_eV_per_atom": -1.979, "structure_is_from": "the Materials Project"}], "energy_above_that_mixture_meV_per_atom": 35}, "notes_on_the_results": {"notes": ["Through its 6 Br, Am shares edges with 2 Am, and corners with 2 Am (Am–Br–Am 135°). That count leaves out K.", "The formation energy is relative to bcc K, double hcp Am (antiferromagnetic in r²SCAN+rVV10, unlike the real metal) and solid Br₂.", "Another structure of this formula, one built by analogy with a form of KCaBr₃, in space group Pnma, lies 14 meV per atom above the crystal.", "The relaxed crystal is itself among the listed phases, one built by analogy with a form of KCaBr₃.", "The magnetic order is undecided, since the lowest states are too close to rank with confidence.", "The gap depends on the order: in r²SCAN+rVV10 and on the same k-points, another state, with opposed spins and no net moment, has a gap that is 0.12 eV wider.", "The band gap is direct, at the zone-boundary point k = (0, 1, 0). Both edges of the gap belong to the majority spin. The valence bands are as high at Γ, to within 0.01 eV. r²SCAN puts the filled 5f levels of americium too high and the empty ones too low, so the real gap may be much wider than r²SCAN's, as it was by 1.5 to 2 eV in our tests of three dioxides. Here k is in the reciprocal axes of the conventional cell."]}, "run_times": {"relaxation_and_ground_state": ["r²SCAN+rVV10 single point, 4 runs (10 atoms, 48 k-points, spin-polarised): from 50 s (light settings) to 1.7 min on 4 vCPUs (Intel Xeon), summing to 4.5 min.", "r²SCAN+rVV10 single point, 14 runs (spin-polarised): from 23 s (20 atoms, 24 k-points, light settings) to 2.7 min (40 atoms, 32 k-points, light settings) on 16 vCPUs (Intel Xeon), summing to 11 min.", "r²SCAN+rVV10 relaxation (10 atoms, 81 k-points, spin-polarised, 5 steps): 78 s on 16 vCPUs (Intel Xeon).", "r²SCAN+rVV10 single point with band energies, 2 runs (10 atoms, 160 k-points, spin-polarised): 41 s (bands at 16 k-points) and 1.8 min (bands at 83 k-points) on 16 vCPUs (Intel Xeon).", "r²SCAN+rVV10 single point with band energies (10 atoms, 48 k-points, bands at 10 k-points, spin-polarised): 98 s on 4 vCPUs (Intel Xeon).", "r²SCAN+rVV10+SOC single point with band energies, 2 runs (10 atoms, 48 k-points): 2.2 min (bands at 10 k-points) and 4.7 min (with a search for the band edges over many further k-points) on 16 vCPUs (Intel Xeon).", "Together these used 6.2 vCPU-hours."]}}